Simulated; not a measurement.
{"formula": "Rb4CdV5O15Cl", "space_group": "P4", "property": "orbital make-up of the electronic states", "method": {"name": "r²SCAN, with Löwdin's projections of the states", "program": "our DFT code", "known_error": "In our tests on 61 crystals, our DFT code and VASP agreed within 0.05 eV on a centre and 1 point on a share nine times in ten, but another choice of orbitals often changes a share by 10 to 60% of itself, and typically moves a centre by 0.1 eV, or by 0.3 for an early metal's d and 0.7 for a metal's p."}, "notes": ["Our DFT code projects the states on free atoms' orbitals, made orthogonal by Löwdin's method, and our own script averages over energy, so counts and shares are approximate.", "A shell's centre is the mean energy of the middle 80% of its filled states, over all its element's atoms, and its marks are the means around their 10% and 90% points. Its count includes its share of the bonds, so a formally empty shell has one too.", "What a shell has below the lowest energy that is counted, as in the 2s bands of N, O and F, is left out, so its count can be short.", "In our tests against measurement (in arXiv:1505.05245 and arXiv:2007.11150), r²SCAN put the d states of Zn and Cd 1.6 to 3.2 eV too high.", "Energies are from the valence-band top, and states are counted down to −12 eV, or −17 for Rb 4p and Cd 4d. A shell may have gaps between its marks, so its centre is a mean and needn't be a level. Weight in a distant band can pull a mark far out, and the centre too.", "The shares of the highest filled and the lowest empty state are means over any states that are degenerate with them. Those within 0.3 eV can differ, since a flatter band nearby can outweigh that state.", "The rest of the states lies in shells that aren't named, such as most elements' outer s, or in no orbital, as between the atoms. Most metals' empty p shells aren't projected on, so their neighbours' counts and shares take in part of that weight.", "These states are calculated without spin–orbit coupling, which would split Rb 4p.", "The remaining notes are on the crystal's structure and ground state.", "In our tests on thirteen oxides of pentavalent V, the gap in r²SCAN was from 13% narrower than the measured one to 30% wider, and more often wider."], "structure": {"cell": {"a": 9.14, "c": 5.579}, "sites": [["Rb", "4d", 0.164, 0.325, 0], ["Cd", "1a", 0, 0, 0.5659], ["V", "1b", 0.5, 0.5, 0.5464], ["V", "4d", 0.1426, 0.6175, 0.5212], ["O", "1b", 0.5, 0.5, 0.2626], ["O", "2c", 0, 0.5, 0.6338], ["O", "4d", 0.1135, 0.7865, 0.624], ["O", "4d", 0.1415, 0.6155, 0.2285], ["O", "4d", 0.3097, 0.5529, 0.6354], ["Cl", "1a", 0, 0, 0.1016]], "relaxed_in": "r²SCAN", "starting_structure": "a measured one from the Crystallography Open Database"}, "values": {"filled_shells": {"Rb 4p": {"electrons_per_atom": 6.0, "centre_eV": -8.22, "lower_mark_eV": -8.3, "upper_mark_eV": -8.1}, "Cd 4d": {"electrons_per_atom": 10.0, "centre_eV": -5.83, "lower_mark_eV": -6.1, "upper_mark_eV": -4.2}, "V 3d": {"electrons_per_atom": 2.9, "centre_eV": -3.04, "lower_mark_eV": -4.2, "upper_mark_eV": -1.6}, "O 2p": {"electrons_per_atom": 4.8, "centre_eV": -2.01, "lower_mark_eV": -3.9, "upper_mark_eV": -0.5}, "Cl 3p": {"electrons_per_atom": 5.7, "centre_eV": -0.66, "lower_mark_eV": -2.2, "upper_mark_eV": -0.3}}, "shares_within_0.3_eV_of_the_valence_band_top_percent": {"O 2p": 83, "Cl 3p": 10, "Cd 4d": 4, "V 3d": 1, "the rest": 2}, "shares_within_0.3_eV_of_the_conduction_band_bottom_percent": {"V 3d": 80, "O 2p": 18, "the rest": 2}, "shares_of_the_highest_filled_state_percent": {"O 2p": 92, "Cd 4d": 4, "V 3d": 2, "the rest": 2}, "shares_of_the_lowest_empty_state_percent": {"V 3d": 81, "O 2p": 16, "the rest": 3}}, "ground_state": {"method": "r²SCAN", "program": "our DFT code", "energy_above_hull_meV_per_atom": 0, "magnetic_order": "none"}, "notes_on_the_results": {"notes": ["The highest energy at which Rb 4p holds most of the states is −8.07 eV, and the next band begins 1.90 eV above that."]}, "run_times": {"this_property": ["Our DFT code, r²SCAN single point with density of states (26 atoms, 45 k-points, 360-point k-mesh for the density of states): 64 s on 16 vCPUs (AMD EPYC)."]}}